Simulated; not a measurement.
{"title": "Cl* + H* → HCl(g), at facing atoms of two dimer rows (Ge–Cl and Ge–H) on Ge(001)-2×1", "sort": "recombinative desorption", "process": "epitaxy on Ge from the vapour, or its doping, pretreatment or contamination", "equation": "Cl* + H* → HCl(g)", "surface": "Ge(001)-2×1: rows of dimers, eight to a cell. It is clean but for the reacting site. The site is facing atoms of two dimer rows (Ge and Ge), of which the first bears Cl and the second H. In the equation, * marks a group on the surface.", "series": [{"series": "recombinative desorption, as the crystal changes (reaction: Cl* + H* → HCl(g); face: (001)-2×1; cover of the other sites: none; site: facing atoms of two dimer rows)", "what_changes": "the crystal", "here": "Ge, at facing atoms of two dimer rows (Ge–Cl and Ge–H)"}, {"series": "recombinative desorption, as the site changes (reaction: Cl* + H* → HCl(g); crystal: Ge; face: (001)-2×1; cover of the other sites: none)", "what_changes": "the site", "here": "at facing atoms of two dimer rows (Ge–Cl and Ge–H)"}, {"series": "recombinative desorption, as the reaction changes (crystal: Ge; face: (001)-2×1; cover of the other sites: none; site: facing atoms of two dimer rows)", "what_changes": "the reaction", "here": "Cl* + H* → HCl(g), at facing atoms of two dimer rows (Ge–Cl and Ge–H)"}, {"series": "recombinative desorption, as the cover of the other sites changes (reaction: Cl* + H* → HCl(g); crystal: Ge; face: (001)-2×1; at facing atoms of two dimer rows (Ge–Cl and Ge–H))", "what_changes": "the cover of the other sites", "here": "none"}, {"series": "recombinative desorption, as the site's atoms change (reaction: Cl* + H* → HCl(g); crystal: Ge; face: (001)-2×1; cover of the other sites: none; site: facing atoms of two dimer rows)", "what_changes": "the site's atoms", "here": "at facing atoms of two dimer rows (Ge–Cl and Ge–H)"}], "method": {"slab": "The slab has 7 atomic layers, and was built at the bulk's r²SCAN+rVV10 lattice constants. Its lowest two layers are held, as is the underside's ending of H. The top's reconstruction and cover were chosen, and weren't tested against others. For this record DFT relaxed all but the 64 held atoms of the slab's 146 (Ge₁₁₂H₃₃Cl), in a periodic cell of 16.00 by 16.00 Å at 90° (2.56 nm²) that is 25 Å high.", "dft": "Plane-wave PAW DFT in our DFT code, with a cutoff of 510 eV (around which the plane waves fade out), the single k-point (0.25, 0.25), Gaussian smearing of 0.02 eV and a dipole correction. Each gas is one molecule in a box, at the same cutoff. Structures were converged on r²SCAN+rVV10's own forces, to 0.03 eV/Å unless a doubt says otherwise, by our optimiser, in which a learned potential only chooses the next point. Each energy is then a single point with a search for lower electronic states, magnetic ones included. The values in HSE06-D3(BJ), rev-vdW-DF2 and RPBE are such single points on r²SCAN+rVV10's structures, and not those methods' own minima or saddles. RPBE has no dispersion term, so can put a state that dispersion binds, as it does a large adsorbed molecule, far too high.", "search": "Paths were searched with the potential PET-MAD (PET-MAD-S 1.6, learned from r²SCAN without spin), with D3(BJ) added. From 1 choice of reacting atoms it relaxed 95 poses with the bonds half made, tried to climb from 1 of them to saddles, and drove the bonds from 10 other starts, and found 11 paths, repeats included. One of the lowest paths was then tried in DFT. Each saddle has a negative curvature in DFT, and was followed down on both sides. A lower path, or another reaction altogether, may exist.", "zero_point_terms": "They are harmonic, from the vibrations of 10 atoms at and around the reacting bonds, with all the others held. Each is for r²SCAN+rVV10's own states, and needn't suit a method whose value is between others."}, "known_errors": ["This sort of step missed our check against measurements. Against 6 measured barriers to the desorption of H₂ from Si, Ge and diamond, and of HCl and HBr from Ge, with zero-point terms added and the lowest of our mechanisms for each, r²SCAN+rVV10 was off by 0.33 eV on average (15% of their mean size), and too high in 4. On the same structures the error was 0.34 eV (15%) in HSE06-D3(BJ), 0.43 eV (19%) in rev-vdW-DF2, 0.49 eV (21%) in RPBE. Of 8 differences over 0.3 eV between those cases, r²SCAN+rVV10 had the right sign in 8, and was off by 0.63 eV (39%) on average. Most of the references rest on desorption peaks with an assumed prefactor, and are uncertain by about 15%. The largest misses, on diamond, are each for one mechanism. ", "In 94 random steps of this kind, a second search with two to four times the tries found a path more than 0.1 eV lower, or one with no barrier, in 6, where barriers averaged 1.0 eV. Six slower ones hadn't ended, and neither search can find a mechanism that wasn't among its routes.", "On our structures, mostly of non-metals, VASP's single points repeated 133 of r²SCAN+rVV10's barriers to 0.008 eV on average (1% of their mean size), and 159 reaction energies to 0.012 eV (1%). A finer k-mesh moved such values by under 0.01 eV on average (under 1%), and by 0.17 eV at most.", "Energies are electronic ones, extrapolated to no smearing, with no zero-point, thermal or entropy terms and no spin–orbit coupling. They hold for this slab and coverage, and the slab's size wasn't varied for this case."], "reacting_bonds": {"site_and_mechanism": "the two groups join and leave", "bonds_to_form": ["Cl146–H145"], "bonds_to_break": ["Ge10–H145"], "bonds_free_to_break_or_stay": ["Ge11–Cl146"]}, "outcome": "One saddle was found on the path. The path's largest rise is from the surface before the step to the products apart.", "values": [{"quantity": "barrier", "definition": "The energy of the saddle less that of the surface before the step.", "eV": {"r²SCAN+rVV10": 1.38, "HSE06-D3(BJ)": 1.37, "rev-vdW-DF2": 1.11, "RPBE": 1.18}, "agreement": "The slab's 3 methods with dispersion span 0.27 eV, or 20% of r²SCAN+rVV10's value.", "zero_point_term_to_add_eV": {"r²SCAN+rVV10": -0.11}}, {"quantity": "reverse barrier", "definition": "The energy of the saddle less that of the path's end.", "eV": {"r²SCAN+rVV10": 0.1, "HSE06-D3(BJ)": 0.23, "rev-vdW-DF2": 0.12, "RPBE": 0.21}, "agreement": "The slab's 3 methods with dispersion span 0.13 eV.", "zero_point_term_to_add_eV": {"r²SCAN+rVV10": -0.08}}, {"quantity": "largest rise", "definition": "Each method's own largest rise from one state to a later one, between the reactants and the products, among the states that it calculated. In r²SCAN+rVV10 it's from the surface before the step to the products apart.", "eV": {"r²SCAN+rVV10": 1.64, "HSE06-D3(BJ)": 1.55, "rev-vdW-DF2": 1.33, "RPBE": 1.18}, "agreement": "The slab's 3 methods with dispersion span 0.31 eV, or 19% of r²SCAN+rVV10's value.", "zero_point_term_to_add_eV": {"r²SCAN+rVV10": -0.05}}, {"quantity": "reaction energy", "definition": "The energy of the products apart less that of the surface before the step. It's negative where the step releases energy. The surface after is the lowest of 3 relaxed forms.", "eV": {"r²SCAN+rVV10": 1.64, "HSE06-D3(BJ)": 1.55, "rev-vdW-DF2": 1.33, "RPBE": 0.99}, "agreement": "The slab's 3 methods with dispersion agree on the sign, and span 0.31 eV, or 19% of r²SCAN+rVV10's value. RPBE, without dispersion, has the same sign as r²SCAN+rVV10.", "zero_point_term_to_add_eV": {"r²SCAN+rVV10": -0.05}}, {"quantity": "reaction energy before anything leaves", "definition": "The energy of the path's end less that of the surface before the step.", "eV": {"r²SCAN+rVV10": 1.28, "HSE06-D3(BJ)": 1.14, "rev-vdW-DF2": 1.0, "RPBE": 0.97}, "agreement": "The slab's 3 methods with dispersion agree on the sign, and span 0.28 eV, or 22% of r²SCAN+rVV10's value. RPBE, without dispersion, has the same sign as r²SCAN+rVV10.", "zero_point_term_to_add_eV": {"r²SCAN+rVV10": -0.03}}, {"quantity": "desorption energy of what leaves", "definition": "The energy of the products apart less that of the path's end. It includes the surface's relaxation afterwards, and no barrier to it was searched for.", "eV": {"r²SCAN+rVV10": 0.36, "HSE06-D3(BJ)": 0.41, "rev-vdW-DF2": 0.33, "RPBE": 0.03}, "agreement": "The slab's 3 methods with dispersion agree on the sign, and span 0.08 eV, or 22% of r²SCAN+rVV10's value.", "zero_point_term_to_add_eV": {"r²SCAN+rVV10": -0.02}}], "rate_constants": {"about": "log₁₀ of rates in s⁻¹ over one saddle at one site, by harmonic transition-state theory. Each takes its method's energies, and r²SCAN+rVV10's quantum vibrations of the atoms that the zero-point terms cover, with those under 50 cm⁻¹ raised to that. The spread is that of the methods with dispersion. It isn't the whole error, since tunnelling, other paths, anharmonic motion and the other atoms' entropy are left out. None is given where a barrier is too low for the theory, or from a molecule that the method binds by under 3kT. They haven't been checked against measurements, and aren't rates of growth or etching.", "tables": [{"of": "From the surface before the step over the saddle. The products lie above this saddle, so the whole step can be far slower.", "rates": [{"celsius": 300, "log10_per_second": {"r²SCAN+rVV10": 1.8, "HSE06-D3(BJ)": 1.9, "rev-vdW-DF2": 4.2, "RPBE": 3.6}, "spread_in_decades": 2.4}, {"celsius": 400, "log10_per_second": {"r²SCAN+rVV10": 3.6, "HSE06-D3(BJ)": 3.6, "rev-vdW-DF2": 5.6, "RPBE": 5.1}, "spread_in_decades": 2.0}, {"celsius": 500, "log10_per_second": {"r²SCAN+rVV10": 4.8, "HSE06-D3(BJ)": 4.9, "rev-vdW-DF2": 6.6, "RPBE": 6.2}, "spread_in_decades": 1.8}]}, {"of": "Backwards from the path's end over the saddle. The molecule can desorb instead, so this doesn't rank gases by how readily they react.", "rates": [{"celsius": 300, "log10_per_second": {"r²SCAN+rVV10": null, "HSE06-D3(BJ)": 10.6, "rev-vdW-DF2": 11.6, "RPBE": null}}, {"celsius": 400, "log10_per_second": {"r²SCAN+rVV10": null, "HSE06-D3(BJ)": 10.8, "rev-vdW-DF2": 11.6, "RPBE": null}}, {"celsius": 500, "log10_per_second": {"r²SCAN+rVV10": null, "HSE06-D3(BJ)": 10.9, "rev-vdW-DF2": 11.7, "RPBE": null}}]}]}, "states": {"about": "All of these are r²SCAN+rVV10's, unless a key names another method. An atom's number is its place in the cell, and a bonded neighbour is any atom within about 1.3 times the sum of the covalent radii, which at a saddle can be a mere contact. Energies count from the surface before the step, with any arriving gas far away. An imaginary wavenumber is from DFT's curvature along a direction that the optimiser's model gave, so its size is a lower limit. Stiff vibrations are the harmonic ones above 1300 cm⁻¹, of the atoms around the reacting bonds alone. Bader's charges are left out where their basins were doubtful, and on a slab with covalent bonds between like atoms, where their signs can mislead. Löwdin's are on another scale, and are too positive by the electrons that their orbitals miss, as their mean shows. A slab's gap and edges are those of the whole thin slab at its k-points, surface states and underside included, so they aren't the material's own. Those points omit Γ, so they can overstate even the slab's gap, and serve only to compare states. Where a molecule has no bound empty level, its LUMO is a state of its box. The dipole is the whole cell's, and is positive where its positive end is on top.", "in_order": [{"state": "the surface before the step", "is": "a minimum", "energy_eV": 0.0, "lengths_Å": {"Cl146–H145": 4.22, "Ge10–H145": 1.53, "Ge11–Cl146": 2.22}, "stiff_vibrations_per_cm": [2077], "bonded_neighbours_Å": {"Ge10": "H145 1.53, Ge22 2.45, Ge26 2.45, Ge9 2.50", "Ge11": "Cl146 2.22, Ge27 2.47, Ge23 2.47, Ge12 2.59", "H145": "Ge10 1.53", "Cl146": "Ge11 2.22"}, "loewdin_charges_e": {"Ge10": 0.13, "Ge11": 0.28, "H145": 0.0, "Cl146": -0.3, "mean of all atoms": 0.03}, "gap_eV": {"r²SCAN+rVV10": 0.53, "HSE06-D3(BJ)": 0.86}, "band_edges_from_the_vacuum_eV": {"r²SCAN+rVV10": {"highest_filled": -5.25, "lowest_empty": -4.72}, "HSE06-D3(BJ)": {"highest_filled": -5.35, "lowest_empty": -4.49}}, "dipole_e_Å": -0.33}, {"state": "the path's start", "is": "a minimum", "energy_eV": 0.0, "lengths_Å": {"Cl146–H145": 4.2, "Ge10–H145": 1.53, "Ge11–Cl146": 2.22}}, {"state": "the saddle", "is": "a saddle", "energy_eV": 1.38, "lengths_Å": {"Cl146–H145": 1.53, "Ge10–H145": 1.91, "Ge11–Cl146": 2.73}, "angles_deg": {"Ge10–H145–Cl146": 167, "Ge11–Cl146–H145": 124}, "imaginary_wavenumber_per_cm": 411, "bonded_neighbours_Å": {"Ge10": "H145 1.91, Ge22 2.48, Ge26 2.48, Ge9 2.55", "Ge11": "Ge27 2.44, Ge23 2.44, Ge12 2.66, Cl146 2.73", "H145": "Cl146 1.53, Ge10 1.91", "Cl146": "H145 1.53, Ge11 2.73"}, "loewdin_charges_e": {"Ge10": -0.07, "Ge11": 0.23, "H145": 0.15, "Cl146": -0.22, "mean of all atoms": 0.03}, "gap_eV": {"r²SCAN+rVV10": 0.67, "HSE06-D3(BJ)": 1.01}, "dipole_e_Å": -0.2}, {"state": "the path's end", "is": "a minimum", "energy_eV": 1.28, "lengths_Å": {"Cl146–H145": 1.32, "Ge10–H145": 2.41, "Ge11–Cl146": 3.2}, "stiff_vibrations_per_cm": [2335], "bonded_neighbours_Å": {"Ge10": "Ge22 2.51, Ge26 2.51, Ge9 2.53", "Ge11": "Ge27 2.44, Ge23 2.44, Ge12 2.57", "H145": "Cl146 1.32", "Cl146": "H145 1.32"}, "loewdin_charges_e": {"Ge10": -0.14, "Ge11": 0.22, "H145": 0.23, "Cl146": -0.17, "mean of all atoms": 0.03}, "gap_eV": {"r²SCAN+rVV10": 0.72, "HSE06-D3(BJ)": 1.07}, "dipole_e_Å": -0.17}, {"state": "the surface after the step", "is": "a minimum", "bonded_neighbours_Å": {"Ge10": "Ge22 2.53, Ge26 2.53, Ge9 2.53", "Ge11": "Ge27 2.44, Ge23 2.44, Ge12 2.53"}, "loewdin_charges_e": {"Ge10": -0.09, "Ge11": 0.2, "mean of all atoms": 0.03}, "gap_eV": {"r²SCAN+rVV10": 0.72, "HSE06-D3(BJ)": 1.07}, "band_edges_from_the_vacuum_eV": {"r²SCAN+rVV10": {"highest_filled": -5.14, "lowest_empty": -4.41}, "HSE06-D3(BJ)": {"highest_filled": -5.23, "lowest_empty": -4.15}}, "dipole_e_Å": -0.1}, {"state": "the leaving gas", "is": "a molecule of HCl", "lengths_Å": {"Cl146–H145": 1.28}, "stiff_vibrations_per_cm": [2970], "bonded_neighbours_Å": {"H145": "Cl146 1.28", "Cl146": "H145 1.28"}, "loewdin_charges_e": {"H145": 0.28, "Cl146": -0.19, "mean of all atoms": 0.05}, "homo_lumo_gap_eV": {"r²SCAN+rVV10": 7.77, "HSE06-D3(BJ)": 8.29}}]}, "structures": {"about": "Positions in Å of the reacting groups and the atoms that hold them, with the vacuum along +z. The slab is periodic in its plane, so two bonded atoms may be printed a cell apart. The minima and saddles are r²SCAN+rVV10's.", "the path's start": "Ge9 0.77 8.00 14.91; Ge10 3.24 8.00 15.28; Ge11 8.83 8.00 15.29; Ge12 11.37 8.00 15.82; Ge22 3.96 6.01 14.06; Ge23 8.14 5.92 14.15; Ge26 3.96 10.00 14.06; Ge27 8.14 10.08 14.15; H145 3.60 8.00 16.77; Cl146 7.78 8.00 17.24", "the saddle": "Ge9 1.01 8.00 15.00; Ge10 3.51 8.00 15.54; Ge11 8.71 8.00 15.08; Ge12 11.25 8.00 15.86; Ge22 3.94 6.07 14.05; Ge23 8.08 5.86 14.07; Ge26 3.94 9.93 14.05; Ge27 8.08 10.13 14.07; H145 5.18 8.00 16.46; Cl146 6.65 8.00 16.86", "the path's end": "Ge9 0.98 8.00 14.94; Ge10 3.40 8.00 15.68; Ge11 8.92 8.00 14.95; Ge12 11.35 8.00 15.78; Ge22 3.92 6.11 14.10; Ge23 8.09 5.87 14.10; Ge26 3.92 9.89 14.10; Ge27 8.09 10.13 14.10; H145 5.53 8.00 16.80; Cl146 6.75 8.00 17.31"}, "run_times": ["relaxations with the learned potential PET-MAD and D3(BJ) (146 atoms): 65 s on 8 vCPUs (AMD EPYC).", "r²SCAN+rVV10 relaxation in our DFT code, with the learned potential PET-MAD choosing the steps, 9 runs (144 to 148 atoms): 106 to 459 s each on 16 vCPUs (AMD EPYC, Intel Xeon).", "r²SCAN+rVV10 single point in our DFT code, with a search for lower electronic states, 12 runs (144 to 146 atoms): 188 to 2,358 s each on 16 vCPUs (AMD EPYC, AMD EPYC 9755, Intel Xeon).", "search for the step's paths with the learned potential PET-MAD and D3(BJ) (146 atoms): 603 s on 16 vCPUs (AMD EPYC).", "r²SCAN+rVV10 search for saddles and their ends in our DFT code, with the learned potential PET-MAD choosing the steps (146 atoms): 8,147 s on 16 vCPUs (Intel Xeon).", "r²SCAN+rVV10 relaxation of a molecule in our DFT code, with the learned potential PET-MAD choosing the steps (2 atoms): 24 s on 8 vCPUs (Intel Xeon).", "r²SCAN+rVV10 single point of a molecule in our DFT code, with a search for lower electronic states (2 atoms): 20 s on 8 vCPUs (AMD EPYC 9755).", "rev-vdW-DF2 single point of a molecule in our DFT code, with a search for lower electronic states (2 atoms): 13 s on 8 vCPUs (AMD EPYC).", "RPBE single point of a molecule in our DFT code, with a search for lower electronic states (2 atoms): 9 s on 8 vCPUs (AMD EPYC).", "HSE06-D3(BJ) single point of a molecule in our DFT code, with a search for lower electronic states (2 atoms): 15 s on 8 vCPUs (AMD EPYC).", "rev-vdW-DF2 single point in our DFT code, with a search for lower electronic states (146 atoms): 259 s on 16 vCPUs (AMD EPYC).", "RPBE single point in our DFT code, with a search for lower electronic states (146 atoms): 191 s on 16 vCPUs (AMD EPYC).", "HSE06-D3(BJ) single point in our DFT code, with a search for lower electronic states (146 atoms): 39 s on one H100.", "rev-vdW-DF2 single points on 3 structures in our DFT code, with a search for lower electronic states (146 atoms): 1,199 s on 16 vCPUs (Intel Xeon Platinum 8375C).", "RPBE single points on 3 structures in our DFT code, with a search for lower electronic states (146 atoms): 688 s on 16 vCPUs (Intel Xeon 6975P-C).", "HSE06-D3(BJ) single points on 3 structures in our DFT code, with a search for lower electronic states (146 atoms): 104 s on one H100.", "r²SCAN+rVV10 force constants by finite differences in our DFT code, 4 runs (144 to 146 atoms): 1,042 to 3,036 s each on 16 vCPUs (AMD EPYC, Intel Xeon, Intel Xeon 6975P-C).", "r²SCAN+rVV10 force constants by finite differences in our DFT code (2 atoms): 30 s on 8 vCPUs (AMD EPYC)."]}